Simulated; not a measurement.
{"formula": "C9H12N2O5", "space_group": "P2_1", "property": "band gap", "method": {"name": "HSE06, without phonons or spin–orbit coupling, but for the values that name the coupling", "program": "dft", "known_error": "In our tests on crystals of molecules or rare-gas atoms, HSE06's gap was 2 to 4.6 eV narrower than our G₀W₀'s and 3.8 narrower than one measured band gap, though 0.3 above one edge of absorption."}, "notes": ["Coordinates of k are in the reciprocal axes of the conventional cell."], "structure": {"cell": {"a": 7.314, "b": 6.751, "c": 9.357, "beta": 107.68}, "sites": [["C", "2a", 0.0149, 0, 0.1164], ["C", "2a", 0.0699, 0.4316, 0.7565], ["C", "2a", 0.0764, 0.0115, 0.3914], ["C", "2a", 0.0742, 0.2092, 0.7504], ["C", "2a", 0.1555, 0.1632, 0.1896], ["C", "2a", 0.25, 0.0824, 0.3476], ["C", "2a", 0.2641, 0.527, 0.7884], ["C", "2a", 0.3812, 0.2256, 0.4575], ["C", "2a", 0.4239, 0.2063, 0.8293], ["H", "2a", 0.0105, 0.1363, 0.4311], ["H", "2a", 0.0956, 0.8769, 0.0889], ["H", "2a", 0.096, 0.5463, 0.9849], ["H", "2a", 0.0788, 0.3008, 0.1955], ["H", "2a", 0.112, 0.8982, 0.4785], ["H", "2a", 0.2116, 0.4583, 0.425], ["H", "2a", 0.2477, 0.9646, 0.7752], ["H", "2a", 0.3371, 0.9542, 0.3369], ["H", "2a", 0.3544, 0.3182, 0.1358], ["H", "2a", 0.4662, 0.145, 0.5568], ["H", "2a", 0.4843, 0.2892, 0.4055], ["H", "2a", 0.4493, 0.9838, 0.1296], ["O", "2a", 0.0751, 0.614, 0.2815], ["O", "2a", 0.2838, 0.7056, 0.7778], ["O", "2a", 0.2822, 0.3768, 0.5096], ["O", "2a", 0.2836, 0.1956, 0.1037], ["O", "2a", 0.4271, 0.6111, 0.14], ["N", "2a", 0.2471, 0.1163, 0.7788], ["N", "2a", 0.4222, 0.4088, 0.8415]], "relaxed_in": "r²SCAN+rVV10", "starting_structure": "a measured one from the Crystallography Open Database"}, "values": {"band_gap_eV": 5.34, "gap_type": "indirect, but nearly direct", "valence_top_at": "zone-boundary point k = (0.5, 0, 0)", "conduction_bottom_at": "Γ", "least_direct_gap_eV": 5.36, "least_direct_gap_at": "Γ", "band_gap_with_spin_orbit_eV": 5.34}, "ground_state": {"method": "r²SCAN+rVV10", "program": "dft", "energy_above_hull_meV_per_atom": 161, "band_gap_eV": 4.07, "magnetic_order": "none"}, "notes_on_the_results": {"notes": ["Spin–orbit coupling doesn't change the gap in r²SCAN on this structure, and so is taken not to change HSE06's.", "The remaining notes are on the crystal's structure and ground state.", "Its volume ends 6% smaller than in the measured structure from which it began. The calculation leaves out thermal and zero-point expansion."]}, "run_times": {"this_property": ["HSE06 single point with band energies (56 atoms, 18 k-points, bands at 8 k-points): 70 s on 16 vCPUs (Intel Xeon).", "r²SCAN single point, 2 runs (56 atoms): 9 s (24 k-points) and 32 s (90 k-points) on 16 vCPUs (Intel Xeon).", "r²SCAN single point with band energies, 2 runs (56 atoms, 24 k-points): 29 s (bands at 15 k-points) and 44 s (bands at 74 k-points) on 16 vCPUs (Intel Xeon).", "r²SCAN+SOC single point with band energies (56 atoms, 24 k-points, with a search for the band edges over many further k-points): 2.6 min on 16 vCPUs (Intel Xeon).", "Together these used 90 vCPU-minutes.", "Of these, the runs added for a study of the band edges with spin–orbit coupling (methods run: r²SCAN, r²SCAN+SOC) used 72 vCPU-minutes.", "A calculation may also rest on runs that weren't added for it."]}}